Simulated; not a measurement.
{"formula": "MnV(PO4)2F2", "space_group": "P-1", "property": "effective masses", "method": {"name": "r²SCAN+U without spin–orbit coupling or phonons, as the bare bands' conductivity masses, averaged over each edge's carriers at 300 K", "program": "The DFT code and BoltzTraP2 26.3.1"}, "notes": ["A carrier's mass is the harmonic mean over directions.", "The distance to the next band is the least at one k-point, among the states within 0.1 eV of the edge.", "The moments are held in their order, which a real crystal may have lost at 300 K. Another order, even of nearly the same energy, can halve or double a heavy mass.", "Values are capped at 50 mₑ. A heavier mass is only rough, and the interpolation's noise can make it far too light.", "These masses can depend strongly on the U, and with the same U two codes differed by a quarter in one of our tests. Real carriers in such a crystal may hop as small polarons, which are left out.", "The remaining notes are on the crystal's structure and ground state.", "In our tests on oxides, the gap in r²SCAN with a U missed measured ones by 0.5 eV on average, and was about as often too wide as too narrow.", "r²SCAN+U can choose the wrong magnetic order, or give one to a crystal that really has none."], "caution": "Some of these results are doubtful; see the notes after them.", "values": {"electron_mass_mₑ": 2.1, "electron_masses_by_direction_mₑ": {"along a": 0.73, "at 18° from c": 11, "at 5° from the normal to the ac plane": "over 50"}, "electron_density_of_states_mass_mₑ": 5.4, "effective_density_of_conduction_states_at_300_K_per_cm3": 3.2e+20, "distance_to_the_next_conduction_band_of_its_spin_eV": 0.01, "hole_mass_mₑ": 5.1, "hole_masses_by_direction_mₑ": {"along b": 2.0, "at 6° from the normal to the bc plane": 15, "at 12° from the normal to the ab plane": 39}, "hole_density_of_states_mass_mₑ": 6.5, "effective_density_of_valence_states_at_300_K_per_cm3": 4.2e+20, "distance_to_the_next_valence_band_of_its_spin_eV": 0.15}, "structure": {"cell": {"a": 5.041, "b": 5.091, "c": 7.235, "alpha": 109.17, "beta": 106.01, "gamma": 93.11}, "sites": [["Mn", "1a", 0, 0, 0], ["V", "1h", 0.5, 0.5, 0.5], ["P", "2i", 0.0772, 0.3747, 0.7471], ["O", "2i", 0.1463, 0.1391, 0.8281], ["O", "2i", 0.156, 0.6645, 0.9146], ["O", "2i", 0.2418, 0.3602, 0.5925], ["O", "2i", 0.2376, 0.6823, 0.3774], ["F", "2i", 0.3843, 0.1936, 0.263]], "relaxed_in": "r²SCAN+U (U = 1.7 eV on Mn and 1 eV on V)", "starting_structure": "a calculated one from the Materials Project"}, "ground_state": {"method": "r²SCAN+U", "program": "dft", "energy_above_hull_meV_per_atom": 18, "magnetic_order": "antiferromagnetic"}, "notes_on_the_results": {"notes": ["Electrons: 0.73 mₑ along a, 11.3 at 18° from c and 82 at 5° from the normal to the ac plane, with a harmonic mean of 2.05. Their density-of-states mass, with all bands and valleys, is 5.45 mₑ. At the edge's own wavevector, the next band of its spin lies 0.08 eV higher. Among the states within 0.1 eV of the edge, that vertical distance falls to about 0.01 eV.", "The gap of these bands, 1.50 eV, is well under HSE06's, 2.52, but HSE06 can overstate the gaps of such compounds, so either may be the nearer.", "The magnetic cell is twice as large as the crystal's primitive cell. That folds the bands, so the next band can be the same one, brought from another wavevector."], "on_the_method": {"known_error": "We have no test on magnets or on bands as narrow as its holes', whose masses depend strongly on the functional and the U, and whose real carriers often hop as small polarons."}}, "run_times": {"this_property": ["r²SCAN+U single point with band energies, 6 runs (28 atoms, 168 k-points, spin-polarised): from 47 s (bands at 1 k-point) to 1.9 min (bands at 320 k-points) on 16 vCPUs (AMD EPYC), summing to 7.8 min.", "BoltzTraP2, band interpolation and Boltzmann transport (28 atoms, 24 bands, 599 irreducible k-points): 15 s on 4 vCPUs (AMD EPYC).", "Together these used 2.1 vCPU-hours."]}}